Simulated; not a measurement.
{"formula": "CsHF2", "space_group": "I4/mcm", "property": "band gap", "method": {"name": "HSE06, without phonons or spin–orbit coupling, but for the values that name the coupling", "program": "dft"}, "structure": {"cell": {"a": 6.116, "c": 7.815}, "sites": [["Cs", "4a", 0, 0, 0.25], ["H", "4d", 0, 0.5, 0], ["F", "8h", 0.1316, 0.6316, 0]], "relaxed_in": "r²SCAN", "starting_structure": "a calculated one from the Materials Project"}, "values": {"band_gap_eV": 8.62, "gap_type": "direct", "valence_top_at": "Γ", "conduction_bottom_at": "Γ", "least_direct_gap_eV": 8.62, "band_gap_with_spin_orbit_eV": 8.59}, "ground_state": {"method": "r²SCAN", "program": "dft", "energy_above_hull_meV_per_atom": 0, "band_gap_eV": 7.33, "magnetic_order": "none"}, "notes_on_the_results": {"notes": ["The gap with spin–orbit coupling is HSE06's, less the 0.03 eV that the coupling takes from the gap in r²SCAN on this structure."], "on_the_method": {"known_error": "In our tests on 19 halides to which it gave over 6 eV, HSE06 was 2 eV narrower than the measured gap on average."}}, "run_times": {"this_property": ["HSE06 single point with band energies (8 atoms, 45 k-points, bands at 5 k-points): 8 s on 16 vCPUs (AMD EPYC).", "r²SCAN+SOC single point with band energies (8 atoms, 75 k-points, with a search for the band edges over many further k-points): 7 s on 16 vCPUs (AMD EPYC).", "Together these used 4.0 vCPU-minutes.", "Of these, the runs added for a study of the band edges with spin–orbit coupling (methods run: r²SCAN+SOC) used 1.9 vCPU-minutes.", "A calculation may also rest on runs that weren't added for it."]}}